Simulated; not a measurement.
{"formula": "Mg2In3TiS8", "space_group": "R-3m", "property": "relaxed structure and formation energy", "method": {"name": "r²SCAN", "program": "dft", "known_error": "On compounds other than oxides and halides in our tests, it missed measured formation enthalpies by 0.06 eV per atom and volumes by 1.6% on average. Its competing phases and elements may have used any of our builds. Put on one zero, their energies agreed within 0.13 meV per atom in nine of ten, but about one magnetic run in fifty ended in another state."}, "notes": ["A learned potential took the relaxation's first steps, and DFT finished it. No distortion of lower symmetry was looked for, except any that an order of spins or orbitals brings, so the crystal may be unstable against one.", "The hull is built from a list of measured and predicted phases of these elements, in the same method. Most of those were relaxed by a learned potential and then loosely by DFT, which in a few left the potential's cell as it was.", "In our tests the cohesive energies of 22 transition metals missed by 0.4 eV per atom on average, and a compound carries its elements' errors in proportion.", "A label such as S1 counts that element's sites, in the structure's order.", "Our list of phases has no other structure of this formula, so none was compared.", "The relaxed crystal is itself among the listed phases, one from the Materials Project.", "r²SCAN can choose the wrong magnetic order, or give one to a crystal that really has none."], "caution": "Some of these results are doubtful; see the notes after them.", "structure": {"cell": {"a": 7.609, "c": 18.368}, "sites": [["Mg", "6c", 0, 0, 0.3759], ["In", "9d", 0.5, 0, 0.5], ["Ti", "3a", 0, 0, 0], ["S", "6c", 0, 0, 0.2423], ["S", "18h", 0.1546, 0.8454, 0.0815]], "relaxed_in": "r²SCAN", "before_relaxation": {"source": "a calculated one from the Materials Project", "space_group": "R-3m", "cell": {"a": 7.648, "c": 18.556}, "sites": [["Mg", "6c", 0, 0, 0.3746], ["In", "9d", 0.5, 0, 0.5], ["Ti", "3a", 0, 0, 0], ["S", "6c", 0, 0, 0.2421], ["S", "18h", 0.1532, 0.8468, 0.0805]]}}, "values": {"formation_energy_eV_per_atom": -1.164, "energy_above_hull_meV_per_atom": 33, "cohesive_energy_eV_per_atom": 3.95, "band_gap_eV": 0.44, "gap_is_direct": false, "least_direct_gap_eV": 0.66, "density_g_per_cm3": 3.77, "volume_Å3_per_atom": 21.93, "magnetic_order": "ferromagnetic", "kind_of_order_is_decided_in_this_method": false, "net_moment_μB_per_formula_unit": 1.0, "dimensions_of_bonding": 3, "is_polar": false, "nearest_neighbours_Å": {"Mg–S": 2.45, "Ti–S": 2.53, "In–S": 2.6}, "neighbours": {"Mg": "4 S (1 at 2.45 and 3 at 2.46 Å) [MgS₄ tetrahedron]", "In": "6 S (2 at 2.60 and 4 at 2.64 Å) [InS₆ octahedron, angles 84 to 96°]", "Ti": "6 S at 2.53 Å [TiS₆ octahedron]", "S1": "1 Mg at 2.45 Å and 3 In at 2.60 Å", "S2": "1 Mg at 2.46 Å, 1 Ti at 2.53 Å and 2 In at 2.64 Å"}, "shortest_distances_of_other_pairs_Å": {"In–Ti": 3.77, "In–In": 3.8}, "lowest_mixture_of_other_formulas": [{"formula": "MgIn2S4", "space_group": "Fd-3m", "share_of_atoms": 0.75, "formation_energy_eV_per_atom": -1.046, "structure_is_from": "the Materials Project"}, {"formula": "Ti2S3", "space_group": "Cc", "share_of_atoms": 0.179, "formation_energy_eV_per_atom": -1.641, "structure_is_by_analogy": true}, {"formula": "MgS", "space_group": "Fm-3m", "share_of_atoms": 0.071, "formation_energy_eV_per_atom": -1.677, "structure_is_from": "the Materials Project"}], "energy_above_that_mixture_meV_per_atom": 33}, "notes_on_the_results": {"notes": ["Through its 4 S, Mg shares corners with 9 In and 3 Ti. Through its 6 S, In shares edges with 4 In and 2 Ti, and corners with 6 Mg. Through its 6 S, Ti shares edges with 6 In, and corners with 6 Mg.", "The formation energy is relative to hcp Mg, tetragonal In, ω-Ti (lower in r²SCAN than its usual form) and orthorhombic S₈.", "The magnetic order is undecided, since the lowest states are too close to rank with confidence.", "The gap depends on the order: in r²SCAN and on the same k-points, another state, with opposed spins and no net moment, has a gap that is 0.06 eV wider.", "The band gap is indirect, from a point near k = (0.25, 0.5, 0.5) to Γ. Both edges of the gap belong to the majority spin. The least direct gap within one spin lies at a point near k = (0.4, 0.2, 0.5). Here k is in the reciprocal axes of the conventional cell.", "Without a U, the gap in r²SCAN of a compound with moments on an open d shell can be several times too narrow."]}, "run_times": {"relaxation_and_ground_state": ["The learned potential PET-MAD, first guess at the structure, which DFT may not use (14 atoms): 15 s on 4 vCPUs (AMD EPYC).", "r²SCAN single point, 5 runs (14 atoms): from 9 s (4×4×4 k-mesh, light settings) to 26 s (128 k-points, spin-polarised) on 4 vCPUs (AMD EPYC), summing to 82 s.", "r²SCAN single point, 4 runs (28 atoms, spin-polarised): from 8 s (32 k-points, light settings) to 22 s (64 k-points) on 16 vCPUs (AMD EPYC), summing to 61 s.", "r²SCAN relaxation (14 atoms, 4×4×4 k-mesh, spin-polarised, 5 steps): 12 s on 16 vCPUs (AMD EPYC).", "r²SCAN single point with band energies, 3 runs (14 atoms, 128 k-points, spin-polarised): from 10 s (bands at 30 k-points) to 16 s (bands at 50 k-points) on 16 vCPUs (AMD EPYC), summing to 42 s.", "Together these used 37 vCPU-minutes."]}}